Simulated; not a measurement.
{"formula": "C18H10N2S2", "space_group": "Pmn2_1", "property": "Bader charges", "method": {"name": "r²SCAN+rVV10, with Bader's analysis of the density", "program": "our DFT code", "known_error": "In our tests on over 100 crystals, our DFT code's and VASP's mean charges of an element differed by 0.01 e in the median, and by about 0.3 e at most, in perchlorates, where our DFT code's match a calculation with all the electrons."}, "notes": ["Sites are numbered by element in the order of the structure's list, and are given only where an element's atoms differ by 0.05 e or more.", "A Bader charge is not an oxidation state: in a salt it's usually smaller, and in an alloy it also counts how the atoms share the space.", "Our own script averages the atoms' charges, and gives any maximum of the density on a bond between two like atoms of a non-metal or metalloid to those atoms.", "The remaining notes are on the crystal's structure and ground state.", "In a crystal of molecules, the gap in r²SCAN+rVV10 was typically 35 to 45% narrower than by G₀W₀ in our tests."], "structure": {"cell": {"a": 23.369, "b": 7.449, "c": 3.822}, "sites": [["C", "4b", 0.0581, 0.0455, -0.0015], ["C", "4b", 0.0582, 0.8657, 0.0841], ["C", "4b", 0.1072, 0.1497, 0.071], ["C", "4b", 0.1074, 0.7922, 0.2493], ["C", "4b", 0.1119, 0.6114, 0.3576], ["C", "4b", 0.1552, 0.9092, 0.2996], ["C", "4b", 0.162, 0.5478, 0.5], ["C", "4b", 0.2058, 0.8398, 0.4485], ["C", "4b", 0.2093, 0.6628, 0.5443], ["H", "4b", 0.0751, 0.5241, 0.3284], ["H", "4b", 0.1067, 0.2916, 1.0034], ["H", "4b", 0.1655, 0.4078, 0.5757], ["H", "4b", 0.2419, 0.9287, 0.4844], ["H", "4b", 0.2487, 0.6124, 0.6567], ["N", "4b", 0.1543, 0.0859, 0.2095], ["S", "2a", 0, 0.1518, 0.7943], ["S", "2a", 0, 0.7251, 0.9815]], "relaxed_in": "r²SCAN+rVV10", "starting_structure": "a measured one from the Crystallography Open Database"}, "values": {"mean_charges_e": {"C": 0.08, "H": 0.07, "N": -1.28, "S": 0.18}, "charges_of_unlike_sites_e": {"C1": -0.15, "C2": -0.14, "C3": 0.66, "C4": 0.01, "C5": -0.04, "C6": 0.51, "C7": -0.04, "C8": -0.02, "C9": -0.03}, "mean_basin_volumes_Å3": {"C": 10.1, "H": 6.5, "N": 16.9, "S": 25.7}}, "ground_state": {"method": "r²SCAN+rVV10", "program": "our DFT code", "energy_above_hull_meV_per_atom": 228, "magnetic_order": "none"}, "notes_on_the_results": {"notes": ["The remaining notes are on the crystal's structure and ground state.", "Its volume ends 6% smaller than in the measured structure from which it began. The calculation leaves out thermal and zero-point expansion."]}, "run_times": {"this_property": ["Our DFT code, r²SCAN+rVV10 single point with Bader charges (64 atoms, 64 k-points): 43 s on 16 vCPUs (Intel Xeon)."]}}